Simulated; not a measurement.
{"formula": "La11Mn3C18", "space_group": "R-3", "property": "Bader charges", "method": {"name": "r²SCAN, with Bader's analysis of the density", "program": "our DFT code", "known_error": "In our tests on over 100 crystals, our DFT code's and VASP's mean charges of an element differed by 0.01 e in the median, and by about 0.3 e at most, in perchlorates, where our DFT code's match a calculation with all the electrons."}, "notes": ["Sites are numbered by element in the order of the structure's list, and are given only where an element's atoms differ by 0.05 e or more.", "A Bader charge is not an oxidation state: in a salt it's usually smaller, and in an alloy it also counts how the atoms share the space.", "Our own script averages the atoms' charges, and gives any maximum of the density on a bond between two like atoms of a non-metal or metalloid to those atoms.", "The remaining notes are on the crystal's structure and ground state.", "In an intermetallic compound, boride, carbide or silicide of a transition metal, the gap in r²SCAN can be too wide as well as too narrow."], "values": {"mean_charges_e": {"La": 1.66, "Mn": 0.37, "C": -1.07}, "charges_of_unlike_sites_e": {"La1": 1.61, "La2": 1.6, "La3": 1.67, "La4": 1.67, "La5": 1.66, "C1": -1.11, "C2": -1.09, "C3": -1.12, "C4": -1.06, "C5": -1.02, "C6": -1.04}, "mean_basin_volumes_Å3": {"La": 21.5, "Mn": 16.6, "C": 13.8}}, "structure": {"cell": {"a": 15.227, "c": 15.966}, "sites": [["La", "6c", 0, 0, 0.1348], ["La", "6c", 0, 0, 0.3615], ["La", "18f", 0.0843, 0.2417, 0.419], ["La", "18f", 0.0889, 0.5151, 0.7474], ["La", "18f", 0.0899, 0.2421, 0.7512], ["Mn", "18f", 0.0039, 0.3285, 0.2498], ["C", "18f", 0.0434, 0.2477, 0.5849], ["C", "18f", 0.0471, 0.2387, 0.2492], ["C", "18f", 0.0486, 0.2532, 0.9164], ["C", "18f", 0.0661, 0.1611, 0.2489], ["C", "18f", 0.0823, 0.1873, 0.9163], ["C", "18f", 0.0841, 0.1877, 0.5849]], "relaxed_in": "r²SCAN", "starting_structure": "a measured one from the Crystallography Open Database"}, "ground_state": {"method": "r²SCAN", "program": "our DFT code", "energy_above_hull_meV_per_atom": 0, "magnetic_order": "none"}, "run_times": {"this_property": ["Our DFT code, r²SCAN single point with Bader charges (64 atoms, 54 k-points): 67 s on 16 vCPUs (AMD EPYC)."]}}